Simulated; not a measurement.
{"formula": "Nb3B2", "space_group": "P4/mbm", "property": "phonon spectrum", "method": {"name": "harmonic phonons by finite displacements in r²SCAN", "program": "The DFT code for the forces and phonopy 4.13 for the interpolation, with our own scripts for the force constants and sums", "known_error": "In our tests on crystals that r²SCAN makes metals without moments, the entropy at 298 K was typically 2% from the measured one and at worst 13% too low (13 crystals), the highest optical frequency at Γ, without any longitudinal shift, typically 4% and at worst 14% (14), and the zone's boundary wasn't tested."}, "notes": ["The force constants are from frozen waves at 7 distinct wavevectors, on a superlattice that is at least 13 Å across.", "The electrons are smeared by 0.15 eV, which weakens any anomaly that comes from the Fermi surface.", "The sums over the modes are given whether or not the crystal survives to each temperature, and leave out anharmonicity, thermal expansion and the electrons' part.", "The k-points can move a metal's low modes far: in our tests a denser mesh raised one by half in one metal, and made a large imaginary one real in another.", "An instability that the Fermi surface causes between the calculated wavevectors could be missed, as could a weak one to a uniform strain.", "The Debye temperature is that of a Debye spectrum with the same mean frequency, and can lie far from the usual one, which rests on the sound waves.", "The dispersion's lines are in the reciprocal axes of the conventional cell, and run from Γ up to the wave that doubles the primitive cell. A point with * is interpolated, which is least sure for the lowest branches, and can make a real mode imaginary."], "structure": {"cell": {"a": 6.206, "c": 3.296}, "sites": [["Nb", "2a", 0, 0, 0], ["Nb", "4h", 0.1784, 0.6784, 0.5], ["B", "4g", 0.3946, 0.8946, 0]], "relaxed_in": "r²SCAN", "starting_structure": "a calculated one from the Materials Project"}, "values": {"has_imaginary_modes": false, "highest_frequency_cm-1": 648, "optical_frequencies_at_gamma_cm-1": [192, 193, 198, 201, 201, 207, 207, 224, 236, 236, 253, 256, 261, 287, 287, 476, 483, 483, 491, 491, 493, 527, 527, 557, 563, 608, 648], "frequencies_at_zone_boundary_cm-1": {"X": [115, 115, 122, 122, 183, 183, 203, 203, 213, 213, 233, 233, 238, 238, 263, 263, 278, 278, 475, 475, 478, 478, 492, 492, 514, 514, 560, 560, 634, 634], "M": [160, 160, 163, 163, 167, 167, 168, 168, 223, 223, 234, 234, 245, 245, 260, 260, 281, 281, 466, 466, 476, 476, 485, 485, 524, 524, 556, 556, 626, 626], "Z": [186, 186, 201, 218, 218, 218, 226, 226, 226, 232, 232, 241, 243, 246, 268, 268, 274, 290, 474, 474, 508, 515, 515, 531, 542, 551, 551, 562, 613, 631], "R": [191, 191, 205, 205, 220, 220, 222, 222, 226, 226, 235, 235, 256, 256, 269, 269, 270, 270, 470, 470, 510, 510, 520, 520, 548, 548, 551, 551, 621, 621], "A": [196, 196, 206, 206, 221, 221, 223, 223, 227, 227, 231, 231, 239, 239, 273, 273, 276, 276, 463, 463, 510, 510, 518, 518, 544, 544, 552, 552, 622, 622]}, "dispersion_cm-1": {"(ζ, 0, 0)": {"ζ = 0": [0, 0, 0, 192, 193, 198, 201, 201, 207, 207, 224, 236, 236, 253, 256, 261, 287, 287, 476, 483, 483, 491, 491, 493, 527, 527, 557, 563, 608, 648], "ζ = 1/4*": [57, 63, 103, 166, 168, 195, 205, 205, 212, 224, 224, 232, 246, 246, 249, 265, 280, 285, 475, 479, 480, 484, 491, 494, 520, 520, 558, 563, 618, 645], "ζ = 1/2": [115, 115, 122, 122, 183, 183, 203, 203, 213, 213, 233, 233, 238, 238, 263, 263, 278, 278, 475, 475, 478, 478, 492, 492, 514, 514, 560, 560, 634, 634]}, "(ζ, ζ, 0)": {"ζ = 0": [0, 0, 0, 192, 193, 198, 201, 201, 207, 207, 224, 236, 236, 253, 256, 261, 287, 287, 476, 483, 483, 491, 491, 493, 527, 527, 557, 563, 608, 648], "ζ = 1/4*": [88, 93, 136, 172, 174, 174, 184, 201, 215, 228, 229, 239, 242, 247, 247, 269, 277, 283, 474, 475, 476, 482, 488, 493, 514, 525, 557, 561, 620, 641], "ζ = 1/2": [160, 160, 163, 163, 167, 167, 168, 168, 223, 223, 234, 234, 245, 245, 260, 260, 281, 281, 466, 466, 476, 476, 485, 485, 524, 524, 556, 556, 626, 626]}, "(0, 0, ζ)": {"ζ = 0": [0, 0, 0, 192, 193, 198, 201, 201, 207, 207, 224, 236, 236, 253, 256, 261, 287, 287, 476, 483, 483, 491, 491, 493, 527, 527, 557, 563, 608, 648], "ζ = 1/4*": [121, 121, 178, 204, 208, 210, 210, 217, 217, 220, 228, 244, 247, 247, 260, 274, 274, 278, 478, 478, 500, 511, 511, 513, 532, 532, 547, 560, 617, 632], "ζ = 1/2": [186, 186, 201, 218, 218, 218, 226, 226, 226, 232, 232, 241, 243, 246, 268, 268, 274, 290, 474, 474, 508, 515, 515, 531, 542, 551, 551, 562, 613, 631]}}, "density_of_states": {"bin_width_cm-1": 40, "percent_of_modes": [0, 0, 1, 4, 11, 23, 20, 1, 0, 0, 0, 7, 14, 12, 1, 6, 0]}, "mean_frequency_cm-1": 345, "mean_frequency_by_element_cm-1": {"Nb": 225, "B": 524}, "debye_temperature_of_the_mean_frequency_K": 661, "widest_gap_cm-1": 173, "branch_groups": [{"branches": 18, "range_cm-1": [0, 290], "kinetic_energy_percent": {"Nb": 98}}, {"branches": 10, "range_cm-1": [463, 563], "kinetic_energy_percent": {"B": 97}}, {"branches": 2, "range_cm-1": [608, 648], "kinetic_energy_percent": {"B": 99}}], "zero_point_energy_meV_per_atom": 64.1, "vibrational_free_energy_meV_per_atom": {"50 K": 64, "100 K": 63, "200 K": 56, "298 K": 41, "600 K": -42, "1000 K": -207}, "vibrational_entropy_J_per_K_mol_atoms": {"50 K": 0.4, "100 K": 3.2, "200 K": 11.1, "298 K": 18.1, "600 K": 33.4, "1000 K": 45.6}, "isochoric_heat_capacity_J_per_K_mol_atoms": {"50 K": 1.5, "100 K": 7.3, "200 K": 15.5, "298 K": 19.5, "600 K": 23.3, "1000 K": 24.3}, "isochoric_specific_heat_at_298_K_J_per_g_K": 0.325, "mean_on_site_force_constant_N_per_m": {"Nb": 293, "B": 178}, "rms_displacement_along_one_axis_at_298_K_Å": {"Nb": 0.046, "B": 0.064}, "rms_displacement_along_one_axis_at_0_K_Å": {"Nb": 0.029, "B": 0.056}, "rms_displacement_by_axis_at_298_K_Å": {"Nb": {"c": 0.046, "perpendicular to c": 0.046}, "B": {"c": 0.065, "perpendicular to c": 0.064}}}, "ground_state": {"method": "r²SCAN", "program": "dft", "energy_above_hull_meV_per_atom": 0, "magnetic_order": "none"}, "notes_on_the_results": {"notes": ["The zone's boundary is listed only where a wave doubles the cell. The softest mode there has 94% of its kinetic energy on Nb, and moves the atoms mostly perpendicular to c. Nb moves furthest."]}, "run_times": {"this_property": ["r²SCAN single point (10 atoms, 512 k-points): 12 s on 4 vCPUs (AMD EPYC).", "r²SCAN single point, 33 runs: from 11 s (10 atoms, 512 k-points) to 1.7 min (40 atoms, 128 k-points) on 16 vCPUs, summing to 23 min.", "phonopy, phonon spectrum and thermal properties from given force constants (10 atoms): 2 s on 4 vCPUs (AMD EPYC).", "phonopy, phonon density of states from given force constants (10 atoms): 1 s on 4 vCPUs (AMD EPYC).", "phonopy, phonon dispersion from given force constants (10 atoms): 1 s on 4 vCPUs (AMD EPYC).", "Together these used 6.0 vCPU-hours."]}}